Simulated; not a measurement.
{"subject": "Diffusion of one W adatom on Ti(0001) under 1.5% of biaxial tension", "series": ["Adatoms on Ti(0001) under 1.5% of biaxial tension, in which the adatom changes", "W adatoms on Ti(0001), under strain, in which the biaxial strain changes"], "substrate": "The cell has Ti₆₄ and one adatom, in 11.78 × 11.78 Å at 60°, and is 22.2 Å high. It was cut from the hcp crystal (a = 2.901 Å in PBEsol, and r²SCAN+rVV10's c/a of 1.580), with close-packed rows along x, and its lowest 32 atoms are held. In PBEsol the slab's moments of over 0.3 μB are all parallel. The clean slab was relaxed in each semilocal method, also from one random shake, which found nothing lower by over 0.02 eV. No other reconstruction was tried, whatever the real face does.", "method": {"PBEsol": "Plane-wave PAW in the DFT code, with a cutoff of 420 eV (the middle of a smooth one), 3 × 3 k-points centred on Γ, Gaussian smearing of 0.15 eV extrapolated to zero, and a dipole correction. Spin is collinear, with a free moment. Each site and saddle is converged to 0.03 eV/Å on DFT's own forces, and each saddle's DFT curvature along its path is negative or nearly zero, unless a doubt says otherwise. Forces had an SCF tolerance of 1e-6 eV an atom, which is looser than the default. Each energy had the default, and the program's search for lower electronic states. In a magnetic slab that search keeps the order of the slab's moments.", "r²SCAN+rVV10": "Converged in the same way at its own lattice constant (+0.9%), with a cutoff of 450 eV. Its points began at PBEsol's, and it had no search of its own for other sites or paths.", "RPBE": "Converged in the same way at its own lattice constant (+2.3%), with a cutoff of 420 eV. Its points began at PBEsol's, and it had no search of its own for other sites or paths.", "search": "The learned potential PET-MAD-S v1.6.0, corrected to this case's 32 PBEsol points, proposed the structures. From 6 unlike places it found 1 site and traced 2 paths between sites, and 3 exchanges with one surface atom, of which DFT followed the lowest if it came within about 0.6 eV of the hops. Every energy here is DFT's, but which sites a saddle joins, and the stability of each point in other directions, rest on that corrected potential.", "left_out": "The energies have no zero-point or thermal part, and no spin–orbit coupling. The cell is neutral, and the surface has no defects but those named."}, "known_errors": ["No measurement on a strained, capped, alloyed or partly covered metal was compared. Against 87 measured barriers on flat faces, mostly of metals, r²SCAN+rVV10's median error is 26% (0.08 eV), more often too high than too low, which misses our mark of 20%. Between cases that share an adatom or a substrate and differ by over 0.1 eV, it has the right order in 169 of 186 pairs, with a mean error of 47% of the mean difference. The measurements have errors too, and those of different laboratories sometimes differ severalfold. On the 67 that all three have, the median errors are 25% in r²SCAN+rVV10, 26% in PBEsol and 19% in RPBE.", "Against 26 measured adsorption energies of metal atoms, nearly all on metals, r²SCAN+rVV10's median error is 26% (0.53 eV; always guessing the measured median gives 15%), and it binds too strongly in 21. That misses our mark of 10%.", "A harder search from other starts, begun on another potential, was made for 24 random cases of this sort. It changed none of 31 barriers by over 0.03 eV, and 2 more had a value in only one of the searches. Rearranged structures are only met by chance, and it met one over 0.1 eV below the usual search's lowest in 1 of those cases. In one its lowest site was 1.6 eV (20%) higher.", "In 15 random cases on flat metals, two more layers with a finer k-mesh and more vacuum changed barriers by a mean of 0.01 eV (2% of their mean size) and at most 0.03 eV, and adsorption energies by a mean of 0.04 eV (1% or less of their mean size) and at most 0.14 eV. In 1 case the larger cell gave no barrier. In one more the two cells' lowest sites were unlike structures, 2.8 eV apart.", "In 11 random cases on flat metals, a wider cell changed barriers by a mean of 0.01 eV (3% of their mean size) and at most 0.07 eV, and adsorption energies by a mean of 0.04 eV (1% of their mean size) and at most 0.11 eV. In one more the two cells' lowest sites were unlike structures, 1.1 eV apart."], "meanings": "An adsorption energy is from the clean slab and the free atom, and is negative where the atom binds. A barrier for hopping is the highest saddle on the lowest route that was found from the adatom's lowest site to a copy of it, less that site's energy. A structure counts as rearranged, and not as a site, if an atom of the slab has left its place, or if the adatom lies over 2 Å below where it would touch the slab from above (by covalent radii). In an exchange the adatom takes a surface atom's place, and that atom becomes the adatom. Its barrier also counts from the lowest site.", "energies_eV": {"barrier for hopping, in the easiest direction": {"PBEsol": 0.163, "r²SCAN+rVV10": 0.12, "RPBE": 0.156}, "barrier for exchange with a surface atom": {"PBEsol": 0.363, "r²SCAN+rVV10": 0.837, "RPBE": 0.781}, "adsorption energy": {"PBEsol": -6.768, "r²SCAN+rVV10": -5.421, "RPBE": -5.372}, "energy after an exchange, from the adatom's lowest site": {"PBEsol": -1.463}}, "agreement_between_methods": ["The barrier for hopping spans 0.043 eV among these 3 methods, or 29% of their mean size.", "The adsorption energy spans 1.396 eV among these 3 methods, or 24% of their mean size.", "Of the easiest hop and exchange, the easiest hop is lower in PBEsol, r²SCAN+rVV10 and RPBE.", "They agree on the sign of each energy that more than one of them gives."], "rates_per_second": {"about": "At 25, 100, 250 and 400 °C, for crossing one copy of that saddle from the site that its barrier counts from, by transition-state theory with no tunnelling or recrossing. The prefactors haven't been checked against measurements, and an error of 0.1 eV in a barrier changes a rate 49-fold at 25 °C and 5.6-fold at 400 °C.", "hopping, in the easiest direction": {"prefactor": "6.2e12, 7.8e12, 1.1e13, 1.4e13 (assumed to be kT/h, so these rates may be tenfold off or more)", "note": "The barrier is under 3 kT from 250 °C in r²SCAN+rVV10, and from 400 °C in PBEsol and RPBE. The motion is then no longer by separate hops, and the rate is only a scale.", "PBEsol": "1.1e10, 4.9e10, 2.9e11, 8.4e11", "r²SCAN+rVV10": "5.8e10, 1.9e11, 7.6e11, 1.8e12", "RPBE": "1.4e10, 6.1e10, 3.4e11, 9.5e11", "fastest_over_slowest": "5.3, 3.8, 2.6, 2.1"}, "exchange with a surface atom": {"prefactor": "6.2e12, 7.8e12, 1.1e13, 1.4e13 (assumed to be kT/h, so these rates may be tenfold off or more)", "PBEsol": "4.5e6, 9.7e7, 3.5e9, 2.7e10", "r²SCAN+rVV10": "4.4e-2, 3.9e1, 9.4e4, 7.6e6", "RPBE": "3.9e-1, 2.2e2, 3.3e5, 2.0e7", "fastest_over_slowest": "1.0e8, 2.5e6, 3.7e4, 3.5e3"}}, "routes_in_PBEsol": {"barrier for hopping, in the easiest direction": "Routes of this height span the whole plane. On the corrected potential one of them has 2 moves, of 1.0 and 2.0 Å, and advances by (1.5, -2.5) Å.", "barrier for exchange with a surface atom": "On the corrected potential the Ti atom that is pushed out ends 2.3 Å from where the adatom was."}, "sites_and_saddles_in_PBEsol": {"lowest site": {"place": "0.3 Å from a bridge", "nearest_neighbours_A": "2 Ti at 2.37, 1 Ti at 2.55", "height_over_the_clean_slab's_outermost_atom_A": 1.54, "most_displaced_atom_of_the_slab": "Ti, by 0.32 Å", "adatom's_Hirshfeld_moment_muB_along_the_top_layer's": -0.01, "change_in_the_work_function_eV": -0.13, "atoms_around_the_adatom_A": "W 0.00 0.00 0.00; Ti 0.46 -1.52 -1.77; Ti -1.08 1.16 -1.76; Ti 1.78 1.03 -1.51; Ti -2.26 -1.30 -1.36; Ti 3.33 -1.38 -1.45; Ti 0.47 3.57 -1.45; Ti -1.04 -0.60 -3.82"}, "saddle of the hop": {"energy_over_the_lowest_site_eV": 0.163, "place": "0.7 Å from an hcp hollow (above an atom of the second layer)", "nearest_neighbours_A": "1 Ti at 2.30, 2 Ti at 2.55", "height_over_the_clean_slab's_outermost_atom_A": 1.5, "most_displaced_atom_of_the_slab": "Ti, by 0.51 Å", "adatom's_Hirshfeld_moment_muB_along_the_top_layer's": 0.01, "change_in_the_work_function_eV": -0.14, "adatom's_rough_share_of_the_motion_along_the_path": 0.38, "atoms_around_the_adatom_A": "W 0.00 0.00 0.00; Ti 1.02 -0.60 -1.98; Ti -2.04 -0.41 -1.47; Ti -0.66 1.97 -1.47; Ti 2.15 1.82 -1.29; Ti -0.51 -2.78 -1.30; Ti -0.69 0.40 -3.77; Ti 3.86 -0.48 -1.44; Ti 2.34 -3.11 -1.44"}, "saddle of the exchange": {"energy_over_the_lowest_site_eV": 0.363, "nearest_neighbours_A": "2 Ti at 2.31, 1 Ti at 2.49, 1 Ti at 2.66", "height_over_the_clean_slab's_outermost_atom_A": 0.67, "most_displaced_atom_of_the_slab": "Ti, by 0.85 Å", "adatom's_Hirshfeld_moment_muB_along_the_top_layer's": 0.01, "change_in_the_work_function_eV": -0.03, "adatom's_rough_share_of_the_motion_along_the_path": 0.43, "atoms_around_the_adatom_A": "W 0.00 0.00 0.00; Ti -1.26 1.84 -0.58; Ti 0.75 -1.94 -1.01; Ti 1.85 1.54 -0.63; Ti -2.37 -1.10 -0.51; Ti -1.01 -0.27 -2.63; Ti 1.93 -0.32 -2.77; Ti 0.36 2.29 -2.73; Ti 3.36 -1.12 -0.58; Ti -1.08 -3.96 -0.64; Ti 0.46 4.11 -0.57"}, "end of the exchange": {"energy_over_the_lowest_site_eV": -1.463, "nearest_neighbours_A": "1 Ti at 2.33, 1 Ti at 2.52, 2 Ti at 2.71, 2 Ti at 2.77", "height_over_the_clean_slab's_outermost_atom_A": -0.29, "most_displaced_atom_of_the_slab": "Ti, by 1.96 Å, with its neighbours 1 W at 2.33, 2 Ti at 2.76 Å", "place": "in the place of the atom that it pushed out", "adatom's_Hirshfeld_moment_muB_along_the_top_layer's": 0.02, "change_in_the_work_function_eV": -0.42, "atoms_around_the_adatom_A": "W 0.00 0.00 0.00; Ti 1.00 -0.58 2.03; Ti -1.42 0.82 -1.91; Ti 1.72 0.71 -1.96; Ti 0.25 -1.84 -1.96; Ti 1.63 2.21 0.41; Ti -1.10 -2.51 0.41; Ti -1.33 2.45 0.43; Ti -2.79 -0.07 0.42; Ti 1.67 -2.53 0.20; Ti 3.03 -0.18 0.20; Ti 0.20 3.14 -1.76; Ti -2.62 -1.75 -1.76; Ti 0.22 -0.13 -4.18; Ti 3.24 -1.87 -1.90"}}, "clean_surface": {"work_function_eV": {"PBEsol": 4.42, "r²SCAN+rVV10": 4.02, "RPBE": 3.94}, "top_layer's_d_band_centre_from_the_Fermi_level_eV": {"PBEsol": {"Ti": 1.02}}, "largest_Hirshfeld_moment_of_an_atom_muB": {"PBEsol": 0.86, "r²SCAN+rVV10": 1.74, "RPBE": 1.25}}, "free_atom": {"moment_muB": {"PBEsol": 6.0, "r²SCAN+rVV10": 6.0, "RPBE": 6.0}, "note": "Each is that method's lowest state, while the real atom has 4 unpaired electrons (by ASE's table)."}, "notes_on_the_results": {"doubts": ["The methods give the adatom unlike spins at its lowest site, with 0.0 μB in PBEsol, 1.3 μB in r²SCAN+rVV10 and 0.3 μB in RPBE."]}, "run_times": ["r²SCAN+rVV10 relaxation of a bulk metal in the DFT code (2 atoms): 12 s on 8 vCPUs (AMD EPYC).", "r²SCAN+rVV10 relaxation of a clean slab (64 atoms): 1,852 s on 16 vCPUs (AMD EPYC).", "PBEsol relaxation of a bulk metal in the DFT code (2 atoms): 9 s on 8 vCPUs (AMD EPYC).", "PBEsol relaxation of a clean slab, 2 runs (64 atoms): 82 to 551 s each on 16 vCPUs (Intel Xeon).", "search for sites and paths on the learned potential PET-MAD-S v1.6.0 (65 atoms): 450 s on 8 vCPUs (AMD EPYC).", "PBEsol single points that steer the search in the DFT code, 7 runs (65 atoms): 28 to 58 s each on one H100.", "search for sites and paths on the learned potential PET-MAD-S v1.6.0, corrected to the DFT points so far, 4 runs (65 atoms): 340 to 406 s each on 8 vCPUs (AMD EPYC, Intel Xeon).", "PBEsol points that settle a minimum, and its search for lower states, in the DFT code, 2 runs (65 atoms): 58 to 68 s each on one H100.", "PBEsol points that settle a saddle, and its search for lower states, in the DFT code, 3 runs (65 atoms): 74 to 95 s each on one H100.", "PBEsol single point of a clean slab, with the search for lower states, in the DFT code (64 atoms): 774 s on 16 vCPUs (Intel Xeon).", "PBEsol states of a free atom in the DFT code (1 atoms): 13 s on 8 vCPUs (AMD EPYC).", "r²SCAN+rVV10 single point of a clean slab, with the search for lower states, in the DFT code (64 atoms): 624 s on 16 vCPUs (Intel Xeon 6975P-C).", "r²SCAN+rVV10 states of a free atom in the DFT code (1 atoms): 31 s on 8 vCPUs (AMD EPYC).", "r²SCAN+rVV10 points that settle a minimum, and its search for lower states, in the DFT code (65 atoms): 54 s on one H100.", "r²SCAN+rVV10 points that settle a saddle, and its search for lower states, in the DFT code, 3 runs (65 atoms): 83 to 136 s each on one H100.", "RPBE relaxation of a bulk metal in the DFT code (2 atoms): 9 s on 8 vCPUs (AMD EPYC).", "RPBE relaxation of a clean slab, 2 runs (64 atoms): 195 to 760 s each on 16 vCPUs (Intel Xeon, Intel Xeon Platinum 8488C).", "RPBE single point of a clean slab, with the search for lower states, in the DFT code (64 atoms): 773 s on 16 vCPUs (AMD EPYC).", "RPBE states of a free atom in the DFT code (1 atoms): 13 s on 8 vCPUs (AMD EPYC).", "RPBE points that settle a minimum, and its search for lower states, in the DFT code (65 atoms): 62 s on one H100.", "RPBE points that settle a saddle, and its search for lower states, in the DFT code, 3 runs (65 atoms): 48 to 58 s each on one H100."]}